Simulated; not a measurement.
{"material": "WIr₃ on ZnSe(110)", "family": "metallic compounds on III–V and II–VI semiconductors", "design": {"semiconductor": "ZnSe", "face": "(110)", "contact": "WIr3"}, "name": "WIr₃ on ZnSe(110)", "semiconductor": "ZnSe", "semiconductor_face": "(110)", "contact": "WIr3", "contact_structure": "relaxed from COD 1538094", "contact_space_group": "P6_3/mmc", "spin": "none, so any magnetic order is left out", "terminating_element": null, "segregated_element": null, "method": "Periodic cells of alternating semiconductor and contact, each with two interfaces and its own orientation of the contact, which takes the strain. The learned potential PET-MAD chose each cell's endings and arrangement. Our DFT code then relaxed all but the semiconductor's middle in r²SCAN (PAW, 480 eV). A barrier joins r²SCAN's Fermi level to the bulk's HSE06 band edges through the electrostatic potential in that middle, with spin–orbit coupling in the valence edge. It and the interface energy are means of the cell's two interfaces. The interface energy is against the bulk semiconductor and the strained contact, whose strain energy is the learned potential's, at the chemical potentials given, which are in the middle of any range that is left free, and against the pure element for any added atoms. That with no reservoir has each cell at the potentials that favour it least, of those that the two crystals allow. A relaxation has settled once its forces are under 0.12 eV/Å and the next step promises under 0.03 eV, or once they are under 0.35 eV/Å and two steps have gained under 0.03 eV.", "check_against_measurements": {"summary": "This method failed its comparison with measurements on such contacts. Against 47 published barriers of cleanly laid contacts on III–V crystals, nearly all pure metals and two on an antimony-covered face, it was 0.30 eV off (root mean square), and 0.19 eV too low on average. The difference between two contacts on one crystal was 0.22 eV off, which is worse than the 0.17 eV of predicting none, though the difference between two semiconductors under one metal did beat that. These compounds, the ordered alloys and interface energies are unchecked. So these values are this method's, and aren't known to be a real contact's.", "properties": {}}, "notes": ["with one cell, the barrier is that of the arrangement found, and another search could give a different one", "every interface is clean and at 0 K; the search lets the outer 3 to 4 Å of each crystal mix, which for a reactive metal can take up most or all of the contact, as that may be only 11 Å thick", "the search is short and can miss the lowest arrangement, and the barriers have no image lowering or band bending", "the k-mesh is shifted to leave out the zone's centre, so states at a band's very edge aren't sampled; a negative barrier means that the Fermi level lies in the band, and its size is rough", "VASP supplied the band edges' small steps from the k-mesh to the true extrema, and the spin–orbit shift", "the comparison with measurements above has no II–VI crystal; in a separate one, electron barriers on ZnS, ZnTe and CdTe were nearly 0.4 eV too low"], "electron_barrier_eV": 0.41, "hole_barrier_eV": 1.88, "hse06_band_gap_eV": 2.29, "interface_energy_J_per_m2": 2.03, "interface_energy_with_no_reservoir_J_per_m2": 2.11, "values_are": "means over the cells", "cells_without_a_result": 0, "barrier_standard_error_eV": 0.14, "barrier_standard_error_is": "from the 0.14 eV by which such a contact's cells usually scatter", "chemical_potentials_against_the_elements_eV": {"Zn": -0.85, "Se": -0.85, "W": -0.73, "Ir": -0.24}, "cells": [{"contact_face": "(0001)", "contact_strains_percent": [5.0, 2.9], "area_angstrom2": 113.5, "formula": "Ir95Se70W32Zn69", "electron_barrier_eV": 0.41, "hole_barrier_eV": 1.88, "interface_energy_J_per_m2": 2.03, "rough_electron_barriers_at_the_semiconductors_upper_and_lower_faces_from_the_field_in_its_middle_eV": [0.34, 0.48], "k_mesh": [6, 2, 1], "largest_force_eV_per_angstrom": 0.043, "relaxation_settled": true, "thickest_mixed_layer_angstrom": 0.0, "contact_atoms": 127, "contact_atoms_over_3.6_angstrom_from_the_semiconductors": 94, "structure_from_the_learned_potential": {"lattice_angstrom": [[0.0, 5.667, 0.0], [-20.036, 0.0, 0.0], [-9.271, 2.755, 45.619]], "species": ["W", "W", "W", "W", "Ir", "Ir", "Ir", "Ir", "Ir", "Ir", "Ir", "Ir", "Ir", "Ir", "Ir", "Ir", "Ir", "W", "Ir", "Ir", "Ir", "W", "Ir", "Ir", "Ir", "W", "Ir", "W", "Ir", "Ir", "Ir", "Ir", "Se", "Se", "Se", "Zn", "Zn", "Se", "Zn", "Zn", "Se", "Se", "Zn", "Se", "Se", "Zn", "Se", "Se", "Zn", "Zn", "Zn", "Se", "Se", "Se", "Se", "Zn", "Se", "Zn", "Zn", "Zn", "Zn", "Zn", "Zn", "Zn", "Zn", "Zn", "Se", "Se", "Se", "Se", "Se", "Se", "Se", "Se", "Se", "Se", "Zn", "Zn", "Zn", "Zn", "Zn", "Se", "Se", "Se", "Se", "Se", "Zn", "Zn", "Zn", "Zn", "Zn", "Se", "Se", "Se", "Se", "Se", "Zn", "Zn", "Zn", "Zn", "Zn", "Se", "Se", "Se", "Se", "Se", "Zn", "Zn", "Zn", "Zn", "Zn", "Se", "Se", "Se", "Se", "Se", "Zn", "Zn", "Zn", "Zn", "Zn", "Se", "Se", "Se", "Se", "Se", "Zn", "Zn", "Zn", "Zn", "Zn", "Se", "Se", "Se", "Se", "Se", "Zn", "Zn", "Zn", "Zn", "Zn", "Se", "Se", "Se", "Se", "Se", "Zn", "Zn", "Zn", "Zn", "Zn", "Zn", "Zn", "Zn", "Zn", "Se", "Zn", "Se", "Se", "Se", "Se", "Se", "Zn", "Zn", "Zn", "Zn", "Se", "Se", "Se", "Se", "Ir", "Zn", "Ir", "Ir", "Ir", "Ir", "Ir", "Ir", "W", "Ir", "W", "Ir", "W", "Ir", "Ir", "W", "Ir", "Ir", "Ir", "Ir", "Ir", "Ir", "Ir", "Ir", "Ir", "Ir", "Ir", "Ir", "W", "W", "W", "W", "Ir", "Ir", "Ir", "Ir", "Ir", "Ir", "Ir", "Ir", "Ir", "Ir", "Ir", "Ir", "W", "W", "W", "W", "Ir", "Ir", "Ir", "Ir", "Ir", "Ir", "Ir", "Ir", "Ir", "Ir", "Ir", "Ir", "W", "W", "W", "W", "Ir", "Ir", "Ir", "Ir", "Ir", "Ir", "Ir", "Ir", "Ir", "Ir", "Ir", "Ir", "W", "W", "W", "W", "Ir", "Ir", "Ir", "Ir", "Ir", "Ir", "Ir", "Ir", "Ir", "Ir", "Ir", "Ir", "W", "W", "W", "W"], "cartesian_positions_angstrom": [[-14.316, 0.616, -18.401], [-4.269, 0.667, -18.362], [-9.318, 3.466, -18.354], [-19.31, 3.471, -18.329], [-14.292, 3.453, -18.415], [-11.816, 4.934, -18.402], [-16.812, 4.834, -18.396], [-1.808, 4.931, -18.38], [-19.332, 0.691, -18.368], [-9.32, 0.65, -18.381], [-6.799, 2.092, -18.399], [-4.304, 3.46, -18.379], [-6.849, 4.953, -18.376], [-16.828, 2.045, -18.371], [-1.776, 2.081, -18.333], [-11.815, 2.077, -18.364], [-0.06, 4.811, -16.291], [-17.674, 0.598, -16.334], [-5.104, 4.927, -16.32], [-15.065, 4.876, -16.312], [-15.108, 1.992, -16.294], [-2.686, 3.572, -16.294], [-7.726, 3.495, -16.288], [-5.14, 2.044, -16.278], [-10.15, 4.84, -16.272], [-12.696, 3.493, -16.302], [-10.144, 2.028, -16.249], [-7.626, 0.779, -16.288], [-12.712, 0.62, -16.232], [-2.63, 0.54, -16.156], [-17.658, 3.466, -16.159], [-0.032, 2.008, -16.113], [-1.874, 2.134, -14.402], [-13.583, 2.087, -14.333], [-18.321, 1.93, -14.295], [-16.508, 4.91, -14.266], [-8.592, 4.783, -14.203], [-6.004, 1.156, -14.122], [-11.598, 5.203, -14.156], [-3.839, 5.235, -14.127], [-9.847, 1.397, -13.846], [-0.016, 4.489, -12.206], [-6.022, 2.721, -12.136], [-16.074, 4.238, -12.016], [-4.003, 4.164, -12.002], [-14.002, 2.927, -11.947], [-7.97, 4.178, -11.96], [-11.983, 4.276, -11.948], [-9.995, 2.836, -11.853], [-18.21, 3.021, -11.834], [-1.858, 3.029, -11.814], [-5.993, 1.41, -10.056], [-14.036, 1.423, -10.052], [-1.999, 1.403, -10.04], [-18.069, 1.428, -10.032], [-0.012, 5.621, -10.061], [-10.001, 1.381, -9.935], [-4.015, 5.659, -10.023], [-16.057, 5.716, -10.013], [-7.98, 5.669, -9.986], [-12.016, 5.697, -9.955], [-5.991, 2.819, -8.017], [-1.998, 2.821, -8.011], [-14.042, 2.834, -8.004], [-18.046, 2.839, -8.0], [-10.007, 2.852, -7.972], [-16.04, 4.264, -8.041], [-3.997, 4.248, -8.026], [-0.007, 4.253, -8.028], [-7.994, 4.24, -8.011], [-12.035, 4.239, -8.006], [-14.025, 1.417, -6.011], [-10.018, 1.417, -6.011], [-6.011, 1.417, -6.011], [-2.004, 1.417, -6.011], [-18.033, 1.417, -6.011], [-12.022, 0.0, -6.011], [-8.014, 0.0, -6.011], [-4.007, 0.0, -6.011], [0.0, 0.0, -6.011], [-16.029, 0.0, -6.011], [-12.022, 4.25, -4.007], [-8.014, 4.25, -4.007], [-4.007, 4.25, -4.007], [0.0, 4.25, -4.007], [-16.029, 4.25, -4.007], [-10.018, 2.834, -4.007], [-6.011, 2.834, -4.007], [-2.004, 2.834, -4.007], [-18.033, 2.834, -4.007], [-14.025, 2.834, -4.007], [-10.018, 1.417, -2.004], [-6.011, 1.417, -2.004], [-2.004, 1.417, -2.004], [-18.033, 1.417, -2.004], [-14.025, 1.417, -2.004], [-8.014, 0.0, -2.004], [-4.007, 0.0, -2.004], [0.0, 0.0, -2.004], [-16.029, 0.0, -2.004], [-12.022, 0.0, -2.004], [-8.014, 4.25, 0.0], [-4.007, 4.25, 0.0], [0.0, 4.25, 0.0], [-16.029, 4.25, 0.0], [-12.022, 4.25, 0.0], [-6.011, 2.834, 0.0], [-2.004, 2.834, 0.0], [-18.033, 2.834, 0.0], [-14.025, 2.834, 0.0], [-10.018, 2.834, 0.0], [-6.011, 1.417, 2.004], [-2.004, 1.417, 2.004], [-18.033, 1.417, 2.004], [-14.025, 1.417, 2.004], [-10.018, 1.417, 2.004], [-4.007, 0.0, 2.004], [0.0, 0.0, 2.004], [-16.029, 0.0, 2.004], [-12.022, 0.0, 2.004], [-8.014, 0.0, 2.004], [-4.007, 4.25, 4.007], [0.0, 4.25, 4.007], [-16.029, 4.25, 4.007], [-12.022, 4.25, 4.007], [-8.014, 4.25, 4.007], [-2.004, 2.834, 4.007], [-18.033, 2.834, 4.007], [-14.025, 2.834, 4.007], [-10.018, 2.834, 4.007], [-6.011, 2.834, 4.007], [-2.004, 1.417, 6.011], [-18.033, 1.417, 6.011], [-14.025, 1.417, 6.011], [-10.018, 1.417, 6.011], [-6.011, 1.417, 6.011], [0.0, 0.0, 6.011], [-16.029, 0.0, 6.011], [-12.022, 0.0, 6.011], [-8.014, 0.0, 6.011], [-4.007, 0.0, 6.011], [-16.032, 4.239, 7.968], [-4.039, 4.225, 8.034], [-7.99, 4.237, 8.032], [-0.006, 4.233, 8.046], [-12.005, 4.258, 8.055], [-14.019, 2.88, 7.954], [-18.028, 2.856, 7.961], [-10.005, 2.858, 7.99], [-2.022, 2.853, 7.992], [-6.013, 2.754, 8.057], [-4.166, 5.77, 9.885], [-7.88, 5.816, 9.852], [-16.017, 5.71, 9.881], [-19.961, 5.692, 9.973], [-14.024, 1.44, 9.93], [-12.053, 5.717, 9.995], [-18.012, 1.446, 9.952], [-2.013, 1.304, 9.959], [-10.003, 1.396, 10.012], [-6.008, 1.593, 10.197], [-15.93, 4.229, 11.822], [-17.561, 2.378, 12.137], [-14.542, 2.027, 12.225], [-2.325, 1.762, 12.246], [-9.651, 2.041, 12.286], [-7.897, 4.871, 12.347], [-12.506, 4.767, 12.354], [-19.512, 4.9, 12.428], [-4.239, 4.677, 12.409], [-6.1, 4.851, 14.111], [-6.038, 1.915, 14.191], [-13.493, 0.581, 14.184], [-8.541, 3.336, 14.22], [-3.547, 0.644, 14.182], [-16.083, 4.773, 14.246], [-18.616, 3.334, 14.253], [-16.141, 1.948, 14.274], [-18.501, 0.635, 14.331], [-1.09, 4.782, 14.298], [-13.456, 3.424, 14.366], [-11.06, 4.887, 14.343], [-8.628, 0.501, 14.386], [-11.1, 1.974, 14.357], [-1.035, 1.936, 14.366], [-3.386, 3.356, 14.359], [-14.389, 4.836, 16.38], [-4.436, 4.817, 16.348], [-6.908, 0.566, 16.375], [-14.384, 1.962, 16.391], [-4.427, 2.002, 16.371], [-16.878, 0.523, 16.413], [-9.368, 4.796, 16.432], [-19.358, 1.991, 16.435], [-9.359, 2.017, 16.446], [-19.387, 4.839, 16.43], [-11.913, 3.423, 16.451], [-1.862, 3.432, 16.452], [-16.915, 3.405, 16.377], [-1.91, 0.556, 16.389], [-11.915, 0.597, 16.432], [-6.899, 3.428, 16.402], [-1.051, 1.965, 18.57], [-16.055, 4.798, 18.584], [-11.063, 1.98, 18.594], [-6.048, 4.807, 18.572], [-1.05, 4.843, 18.589], [-16.066, 1.997, 18.573], [-11.066, 4.843, 18.599], [-6.063, 1.999, 18.546], [-3.557, 0.551, 18.549], [-18.539, 3.409, 18.586], [-13.55, 0.568, 18.586], [-8.502, 3.413, 18.597], [-3.564, 3.404, 18.568], [-18.565, 0.563, 18.597], [-13.581, 3.408, 18.595], [-8.557, 0.576, 18.595], [-4.378, 4.811, 20.731], [-19.398, 1.984, 20.736], [-14.388, 4.817, 20.754], [-9.379, 1.986, 20.751], [-1.903, 3.398, 20.725], [-16.91, 0.569, 20.741], [-11.916, 3.406, 20.749], [-6.901, 0.573, 20.735], [-4.382, 1.985, 20.725], [-19.399, 4.825, 20.74], [-14.393, 1.991, 20.749], [-9.38, 4.824, 20.751], [-1.884, 0.573, 20.736], [-16.898, 3.402, 20.749], [-11.892, 0.577, 20.762], [-6.876, 3.401, 20.756], [-1.048, 1.986, 22.892], [-16.071, 4.822, 22.91], [-11.06, 1.989, 22.918], [-6.058, 4.811, 22.903], [-1.051, 4.828, 22.892], [-16.074, 1.998, 22.911], [-11.062, 4.832, 22.915], [-6.056, 1.985, 22.905], [-3.533, 0.563, 22.896], [-18.56, 3.406, 22.903], [-13.548, 0.58, 22.92], [-8.54, 3.403, 22.919], [-3.55, 3.4, 22.891], [-18.574, 0.571, 22.901], [-13.564, 3.402, 22.916], [-8.558, 0.571, 22.912], [-4.383, 4.794, 25.052], [-19.403, 1.973, 25.057], [-14.38, 4.814, 25.066], [-9.376, 1.978, 25.088], [-1.904, 3.416, 25.054], [-16.934, 0.582, 25.066], [-11.908, 3.422, 25.083], [-6.92, 0.549, 25.068], [-4.37, 1.982, 25.051], [-19.414, 4.829, 25.059], [-14.398, 2.005, 25.083], [-9.388, 4.838, 25.081], [-1.862, 0.576, 25.051], [-16.911, 3.418, 25.062], [-11.887, 0.567, 25.077], [-6.879, 3.391, 25.071]]}, "structure_relaxed_in_r2scan": {"lattice_angstrom": [[0.0, 5.667, 0.0], [-20.036, 0.0, 0.0], [-9.259, 2.74, 45.455]], "species": ["W", "W", "W", "W", "Ir", "Ir", "Ir", "Ir", "Ir", "Ir", "Ir", "Ir", "Ir", "Ir", "Ir", "Ir", "Ir", "W", "Ir", "Ir", "Ir", "W", "Ir", "Ir", "Ir", "W", "Ir", "W", "Ir", "Ir", "Ir", "Ir", "Se", "Se", "Se", "Zn", "Zn", "Se", "Zn", "Zn", "Se", "Se", "Zn", "Se", "Se", "Zn", "Se", "Se", "Zn", "Zn", "Zn", "Se", "Se", "Se", "Se", "Zn", "Se", "Zn", "Zn", "Zn", "Zn", "Zn", "Zn", "Zn", "Zn", "Zn", "Se", "Se", "Se", "Se", "Se", "Se", "Se", "Se", "Se", "Se", "Zn", "Zn", "Zn", "Zn", "Zn", "Se", "Se", "Se", "Se", "Se", "Zn", "Zn", "Zn", "Zn", "Zn", "Se", "Se", "Se", "Se", "Se", "Zn", "Zn", "Zn", "Zn", "Zn", "Se", "Se", "Se", "Se", "Se", "Zn", "Zn", "Zn", "Zn", "Zn", "Se", "Se", "Se", "Se", "Se", "Zn", "Zn", "Zn", "Zn", "Zn", "Se", "Se", "Se", "Se", "Se", "Zn", "Zn", "Zn", "Zn", "Zn", "Se", "Se", "Se", "Se", "Se", "Zn", "Zn", "Zn", "Zn", "Zn", "Se", "Se", "Se", "Se", "Se", "Zn", "Zn", "Zn", "Zn", "Zn", "Zn", "Zn", "Zn", "Zn", "Se", "Zn", "Se", "Se", "Se", "Se", "Se", "Zn", "Zn", "Zn", "Zn", "Se", "Se", "Se", "Se", "Ir", "Zn", "Ir", "Ir", "Ir", "Ir", "Ir", "Ir", "W", "Ir", "W", "Ir", "W", "Ir", "Ir", "W", "Ir", "Ir", "Ir", "Ir", "Ir", "Ir", "Ir", "Ir", "Ir", "Ir", "Ir", "Ir", "W", "W", "W", "W", "Ir", "Ir", "Ir", "Ir", "Ir", "Ir", "Ir", "Ir", "Ir", "Ir", "Ir", "Ir", "W", "W", "W", "W", "Ir", "Ir", "Ir", "Ir", "Ir", "Ir", "Ir", "Ir", "Ir", "Ir", "Ir", "Ir", "W", "W", "W", "W", "Ir", "Ir", "Ir", "Ir", "Ir", "Ir", "Ir", "Ir", "Ir", "Ir", "Ir", "Ir", "W", "W", "W", "W", "Ir", "Ir", "Ir", "Ir", "Ir", "Ir", "Ir", "Ir", "Ir", "Ir", "Ir", "Ir", "W", "W", "W", "W"], "cartesian_positions_angstrom": [[-14.296, 0.651, -18.367], [-4.273, 0.675, -18.316], [-9.306, 3.479, -18.312], [-19.302, 3.446, -18.298], [-14.312, 3.487, -18.408], [-11.841, 4.925, -18.365], [-16.838, 4.866, -18.383], [-1.835, 4.909, -18.327], [-19.355, 0.678, -18.328], [-9.333, 0.662, -18.371], [-6.822, 2.09, -18.38], [-4.364, 3.452, -18.373], [-6.86, 4.946, -18.367], [-16.796, 2.058, -18.341], [-1.767, 2.089, -18.262], [-11.8, 2.088, -18.329], [-0.034, 4.804, -16.288], [-17.678, 0.568, -16.321], [-5.11, 4.906, -16.33], [-15.118, 4.917, -16.329], [-15.073, 2.055, -16.303], [-2.8, 3.588, -16.278], [-7.706, 3.501, -16.265], [-5.197, 2.061, -16.258], [-10.126, 4.857, -16.284], [-12.723, 3.521, -16.286], [-10.109, 2.044, -16.239], [-7.685, 0.747, -16.291], [-12.696, 0.649, -16.22], [-2.655, 0.547, -16.162], [-17.61, 3.508, -16.168], [0.021, 2.018, -16.104], [-1.863, 2.165, -14.44], [-13.553, 2.085, -14.342], [-18.252, 1.967, -14.305], [-16.383, 4.942, -14.232], [-8.548, 4.791, -14.194], [-6.021, 1.146, -14.09], [-11.57, 5.179, -14.174], [-3.919, 5.233, -14.137], [-9.861, 1.353, -13.785], [-0.006, 4.476, -12.2], [-6.039, 2.725, -12.166], [-16.06, 4.207, -11.978], [-4.008, 4.174, -11.989], [-13.968, 2.924, -11.941], [-7.985, 4.177, -11.932], [-11.982, 4.293, -11.938], [-10.011, 2.822, -11.885], [-18.207, 3.001, -11.86], [-1.87, 3.024, -11.872], [-5.995, 1.418, -10.046], [-14.03, 1.417, -10.033], [-1.995, 1.406, -10.054], [-18.073, 1.414, -10.028], [-0.02, 5.605, -10.072], [-10.002, 1.397, -9.918], [-4.022, 5.665, -10.035], [-16.053, 5.711, -10.02], [-7.985, 5.68, -10.003], [-12.001, 5.7, -9.958], [-5.993, 2.824, -8.033], [-2.004, 2.817, -8.033], [-14.042, 2.839, -8.014], [-18.048, 2.836, -8.017], [-10.002, 2.863, -7.98], [-16.042, 4.263, -8.029], [-3.994, 4.253, -8.019], [-0.008, 4.25, -8.02], [-7.992, 4.25, -8.002], [-12.034, 4.241, -7.994], [-14.025, 1.417, -6.011], [-10.018, 1.417, -6.011], [-6.011, 1.417, -6.011], [-2.004, 1.417, -6.011], [-18.033, 1.417, -6.011], [-12.022, 0.0, -6.011], [-8.014, 0.0, -6.011], [-4.007, 0.0, -6.011], [0.0, 0.0, -6.011], [-16.029, 0.0, -6.011], [-12.022, 4.25, -4.007], [-8.014, 4.25, -4.007], [-4.007, 4.25, -4.007], [0.0, 4.25, -4.007], [-16.029, 4.25, -4.007], [-10.018, 2.834, -4.007], [-6.011, 2.834, -4.007], [-2.004, 2.834, -4.007], [-18.033, 2.834, -4.007], [-14.025, 2.834, -4.007], [-10.018, 1.417, -2.004], [-6.011, 1.417, -2.004], [-2.004, 1.417, -2.004], [-18.033, 1.417, -2.004], [-14.025, 1.417, -2.004], [-8.014, 0.0, -2.004], [-4.007, 0.0, -2.004], [0.0, 0.0, -2.004], [-16.029, 0.0, -2.004], [-12.022, 0.0, -2.004], [-8.014, 4.25, 0.0], [-4.007, 4.25, 0.0], [0.0, 4.25, 0.0], [-16.029, 4.25, 0.0], [-12.022, 4.25, 0.0], [-6.011, 2.834, 0.0], [-2.004, 2.834, 0.0], [-18.033, 2.834, 0.0], [-14.025, 2.834, 0.0], [-10.018, 2.834, 0.0], [-6.011, 1.417, 2.004], [-2.004, 1.417, 2.004], [-18.033, 1.417, 2.004], [-14.025, 1.417, 2.004], [-10.018, 1.417, 2.004], [-4.007, 0.0, 2.004], [0.0, 0.0, 2.004], [-16.029, 0.0, 2.004], [-12.022, 0.0, 2.004], [-8.014, 0.0, 2.004], [-4.007, 4.25, 4.007], [0.0, 4.25, 4.007], [-16.029, 4.25, 4.007], [-12.022, 4.25, 4.007], [-8.014, 4.25, 4.007], [-2.004, 2.834, 4.007], [-18.033, 2.834, 4.007], [-14.025, 2.834, 4.007], [-10.018, 2.834, 4.007], [-6.011, 2.834, 4.007], [-2.004, 1.417, 6.011], [-18.033, 1.417, 6.011], [-14.025, 1.417, 6.011], [-10.018, 1.417, 6.011], [-6.011, 1.417, 6.011], [0.0, 0.0, 6.011], [-16.029, 0.0, 6.011], [-12.022, 0.0, 6.011], [-8.014, 0.0, 6.011], [-4.007, 0.0, 6.011], [-16.039, 4.262, 7.958], [-4.043, 4.213, 8.025], [-7.992, 4.224, 8.024], [-0.017, 4.244, 8.039], [-12.017, 4.263, 8.051], [-14.036, 2.888, 7.974], [-18.032, 2.877, 7.968], [-10.022, 2.856, 8.014], [-2.02, 2.84, 8.031], [-6.015, 2.734, 8.086], [-4.174, 5.752, 9.902], [-7.895, 5.814, 9.848], [-16.064, 5.746, 9.895], [-19.94, 5.687, 10.005], [-14.051, 1.468, 9.94], [-12.103, 5.726, 10.018], [-18.04, 1.5, 9.953], [-2.024, 1.278, 9.972], [-10.02, 1.368, 9.992], [-6.017, 1.574, 10.204], [-15.959, 4.266, 11.762], [-17.503, 2.381, 12.171], [-14.564, 2.115, 12.235], [-2.275, 1.79, 12.27], [-9.719, 1.979, 12.292], [-7.886, 4.855, 12.385], [-12.562, 4.778, 12.382], [-19.511, 4.899, 12.428], [-4.21, 4.685, 12.408], [-6.088, 4.857, 14.149], [-6.005, 1.95, 14.175], [-13.497, 0.583, 14.197], [-8.562, 3.328, 14.205], [-3.572, 0.647, 14.193], [-16.077, 4.774, 14.252], [-18.639, 3.353, 14.245], [-16.126, 1.93, 14.297], [-18.444, 0.635, 14.318], [-1.058, 4.799, 14.326], [-13.418, 3.385, 14.391], [-11.108, 4.841, 14.367], [-8.567, 0.538, 14.391], [-11.038, 1.94, 14.383], [-1.059, 1.968, 14.392], [-3.349, 3.336, 14.338], [-14.393, 4.824, 16.366], [-4.388, 4.816, 16.321], [-6.878, 0.599, 16.381], [-14.354, 1.96, 16.379], [-4.392, 2.009, 16.382], [-16.846, 0.503, 16.412], [-9.383, 4.799, 16.396], [-19.325, 1.971, 16.398], [-9.332, 2.015, 16.426], [-19.376, 4.838, 16.416], [-11.877, 3.389, 16.463], [-1.838, 3.449, 16.456], [-16.921, 3.399, 16.337], [-1.915, 0.548, 16.367], [-11.921, 0.561, 16.413], [-6.896, 3.411, 16.392], [-1.038, 1.944, 18.52], [-16.042, 4.781, 18.559], [-11.057, 1.952, 18.565], [-6.04, 4.788, 18.527], [-1.034, 4.839, 18.566], [-16.07, 2.002, 18.528], [-11.052, 4.831, 18.581], [-6.067, 1.999, 18.522], [-3.556, 0.526, 18.522], [-18.547, 3.399, 18.549], [-13.555, 0.551, 18.558], [-8.509, 3.418, 18.55], [-3.545, 3.41, 18.525], [-18.544, 0.562, 18.543], [-13.575, 3.397, 18.551], [-8.555, 0.561, 18.551], [-4.371, 4.801, 20.684], [-19.388, 1.974, 20.673], [-14.37, 4.802, 20.698], [-9.367, 1.975, 20.688], [-1.872, 3.384, 20.66], [-16.882, 0.565, 20.675], [-11.886, 3.391, 20.695], [-6.882, 0.564, 20.669], [-4.368, 1.982, 20.655], [-19.378, 4.826, 20.674], [-14.383, 1.986, 20.688], [-9.36, 4.825, 20.696], [-1.882, 0.568, 20.669], [-16.904, 3.392, 20.685], [-11.898, 0.565, 20.708], [-6.879, 3.391, 20.695], [-1.043, 1.976, 22.801], [-16.07, 4.806, 22.82], [-11.054, 1.975, 22.846], [-6.063, 4.798, 22.816], [-1.042, 4.822, 22.8], [-16.07, 1.99, 22.822], [-11.061, 4.823, 22.836], [-6.053, 1.975, 22.825], [-3.541, 0.566, 22.809], [-18.577, 3.401, 22.816], [-13.554, 0.569, 22.839], [-8.552, 3.381, 22.84], [-3.525, 3.391, 22.799], [-18.556, 0.565, 22.807], [-13.544, 3.389, 22.831], [-8.545, 0.562, 22.83], [-4.369, 4.788, 24.93], [-19.399, 1.959, 24.944], [-14.384, 4.795, 24.947], [-9.363, 1.951, 24.998], [-1.867, 3.413, 24.939], [-16.913, 0.569, 24.943], [-11.88, 3.421, 24.985], [-6.902, 0.528, 24.958], [-4.352, 1.995, 24.933], [-19.406, 4.827, 24.943], [-14.385, 2.002, 24.968], [-9.379, 4.826, 24.968], [-1.853, 0.564, 24.946], [-16.913, 3.407, 24.954], [-11.892, 0.552, 24.988], [-6.878, 3.387, 24.969]]}}], "notes_on_the_results": {"notes": ["the search could add or remove atoms at the chemical potentials given, as if from a reservoir, and the interface energy includes what that gained; had the two crystals been their only source, with pure elements left over, the same cells would give 2.11 J/m², or less if those elements reacted in turn", "the calculated gap is 0.2 to 0.4 eV narrower than the measured one"]}, "run_times": ["structure search with the learned potential PET-MAD, 2 runs (208 to 266 atoms): 918 to 1,137 s each on 16 vCPUs (AMD EPYC).", "r²SCAN relaxation in our DFT code (266 atoms): 1,196 s on 60 vCPUs (AMD EPYC).", "r²SCAN single point in our DFT code (266 atoms): 1,208 s on 60 vCPUs (AMD EPYC)."]}